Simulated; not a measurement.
{"formula": "Ca3ZrZn4", "space_group": "P4/mmm", "property": "orbital make-up of the electronic states", "method": {"name": "r²SCAN, with Löwdin's projections of the states", "program": "our DFT code", "known_error": "In our tests on 61 crystals, our DFT code and VASP agreed within 0.05 eV on a centre and 1 point on a share nine times in ten, but another choice of orbitals often changes a share by 10 to 60% of itself, and typically moves a centre by 0.1 eV, or by 0.3 for an early metal's d and 0.7 for a metal's p."}, "notes": ["Our DFT code projects the states on free atoms' orbitals, made orthogonal by Löwdin's method, and our own script averages over energy, so counts and shares are approximate.", "A shell's centre is the mean energy of the middle 80% of its filled states, over all its element's atoms, and its marks are the means around their 10% and 90% points. Its count includes its share of the bonds, so a formally empty shell has one too.", "In our tests against measurement (in arXiv:1505.05245 and arXiv:2007.11150), r²SCAN put the d states of Zn and Cd 1.6 to 3.2 eV too high.", "Energies are from the Fermi level, and states are counted down to −17 eV. A shell may have gaps between its marks, so its centre is a mean and needn't be a level. Weight in a distant band can pull a mark far out, and the centre too.", "Densities of states are of both spins, and are converged to about 5%, except beside narrow peaks and in dips. Those at the Fermi level are averaged over about 0.1 eV, so beside a steep edge they take in its tail.", "The empty d shell of Ca is projected on for the shares, and not for the counts.", "The d shell of Ca is wide enough to take in part of the neighbours' states, so its weight at the Fermi level can be too high."], "caution": "Some of these results are doubtful; see the notes after them.", "structure": {"cell": {"a": 3.531, "c": 14.403}, "sites": [["Ca", "1a", 0, 0, 0], ["Ca", "2g", 0, 0, 0.2601], ["Zr", "1b", 0, 0, 0.5], ["Zn", "2h", 0.5, 0.5, 0.1272], ["Zn", "2h", 0.5, 0.5, 0.3995]], "relaxed_in": "r²SCAN", "starting_structure": "a calculated one from the Alexandria database"}, "values": {"filled_shells": {"Zr 4d": {"electrons_per_atom": 3.6, "centre_eV": -1.68, "lower_mark_eV": -4.8, "upper_mark_eV": -0.4}, "Zn 3d": {"electrons_per_atom": 10.0, "centre_eV": -7.22, "lower_mark_eV": -7.4, "upper_mark_eV": -7.1}}, "states_at_the_fermi_level_per_eV_per_atom": 0.57, "mean_states_per_eV_per_atom_in_ranges_from_the_fermi_level": {"−1.5 to 0 eV": 0.62, "−0.3 to 0 eV": 0.56, "0 to 0.3 eV": 0.59, "0 to 1.5 eV": 0.61}, "shares_at_the_fermi_level_percent": {"Ca 3d": 36, "Zr 4d": 22, "Zn 3d": 1, "the rest": 41}, "states_at_the_fermi_level_per_eV_per_atom_of_its_element": {"Ca 3d": 0.55, "Zr 4d": 0.99, "Zn 3d": 0.007}}, "ground_state": {"method": "r²SCAN", "program": "our DFT code", "energy_above_hull_meV_per_atom": 46, "magnetic_order": "none"}, "notes_on_the_results": {"notes": ["Within 1.5 eV of the Fermi level the density of states, per eV and atom and averaged over about 0.1 eV, is highest (0.93) at −0.80 eV. It stays above half of that from −1.18 to +1.48 eV. Within 1.5 eV of the Fermi level it is lowest (0.38) at −1.40 eV.", "The rest of the states lies in shells that aren't named, such as most elements' outer s, or in no orbital, as between the atoms. At the Fermi level it is so large that the named shells are a poor description. Most metals' empty p shells aren't projected on, so their neighbours' counts and shares take in part of that weight."]}, "run_times": {"this_property": ["Our DFT code, r²SCAN single point with density of states, 2 runs (8 atoms, 300 k-points, 1,805-point k-mesh for the density of states): 14 to 15 s each on 16 vCPUs (AMD EPYC).", "Of these, the runs added for the analysis of the shells (methods run: r²SCAN) used 4.0 vCPU-minutes.", "Of these, the runs added for the analysis of the Fermi level (methods run: r²SCAN) used 3.7 vCPU-minutes.", "A calculation may also rest on runs that weren't added for it."]}}